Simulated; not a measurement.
{"material": "amorphous Zn₀.₈Sr₀.₂O₁ on GaN", "family": "amorphous insulators on GaN and silicon carbide", "design": {"channel": "GaN", "host": "Zn", "guest": "Sr", "share": 0.2, "nitrogen": 0}, "what": "one periodic stack of amorphous Zn₀.₈Sr₀.₂O₁ and GaN(0001), with two interfaces", "formula": "Ga120Sr14Zn56H18N120O79", "method": "Quenched from the melt with the learned potential PET-MAD, and partly relaxed in r²SCAN with the channel's inner planes held. The barriers use this stack's line-up, HSE06 edges for the channel, and dielectric-dependent PBE0 edges for the vibrating glass. The channel is two mirrored halves, whose backs are capped with hydrogen and face each other across a gap.", "check_against_measurements": {"summary": "Barriers for holes were compared with 18 photoemission values from three groups, mostly of simple oxides on GaN. A change of insulator within one group's values was 0.63 eV off, against 1.03 eV for predicting no change, but among the metal oxides alone it was hardly better than predicting no change. Barriers for electrons failed the same check (1.6 eV off, no better than no change), and oxynitrides, the interface's own dipole and the other properties are unchecked.", "properties": {"barrier for holes": {"bar": "missed, with an error in a change of 0.63 eV, where 0.5 was allowed and predicting no change gives 1.03", "least_change_taken_as_resolved": "0.65 eV"}}, "failed": {"barrier for electrons": "an error in a change of 1.63 eV, against a bar of 0.50 and 1.60 for predicting no change"}}, "known_limit": "Against 12 measured cases on GaN and SiC, ten of this method's conduction edges were within about 0.8 eV, as often high as low. MgO's was about 3 eV too low, and that of an oxide of Al and Ti 1.5 eV too high. So a change in the barrier for electrons between insulators was no better than predicting none.", "caveats": ["By our own rule, a cell is partly crystallised if its cations' strongest Bragg peak is over half a perfect crystal's. Glassy ones have 0.15 to 0.4 of it, and some lie between.", "The hybrid's gaps of these glasses can miss those of real films by about 2 eV either way. Silica's is 9.9 eV against a measured 8.9 (Afanas'ev and Stesmans, 2000), and MgO's barriers on GaN are 2.3 eV for holes and 0.1 for electrons, against a measured 1.2 and 2.8 (Supardan and colleagues, 2019)."], "against_photoemission": "This very pair wasn't compared. In the check's ZnO on GaN, the barrier for holes is 0.71 eV below one group's measured value. This design may miss by another amount.", "quench_ps": 14.1, "partly_crystallised": false, "strongest_bragg_peak_of_the_cations": 0.273, "barriers_ev": {"electrons": -0.199, "holes": 0.548}, "r2scan_gap_at_one_k_point_ev": 2.033, "largest_force_left_ev_angstrom": 0.085, "structure_from_learned_potential": {"lattice_angstrom": [[9.567, 5.524, 0.0], [-9.567, 5.524, 0.0], [0.0, 0.0, 50.581]], "sites_fractional": [["Ga", 0.0001, 0.5019, 0.5548], ["Ga", 0.1706, 0.8364, 0.5558], ["Ga", 0.002, 0.0042, 0.5532], ["Ga", 0.1617, 0.3313, 0.5545], ["Ga", 0.3341, 0.6646, 0.5559], ["Ga", 0.3317, 0.1677, 0.5561], ["Ga", 0.4976, 0.4979, 0.5544], ["Ga", 0.6651, 0.8321, 0.5542], ["Ga", 0.5001, 0.0033, 0.5552], ["Ga", 0.6662, 0.3361, 0.5548], ["Ga", 0.8354, 0.6711, 0.5547], ["Ga", 0.8307, 0.1649, 0.5516], ["N", 0.1686, 0.6683, 0.543], ["N", 0.334, 0.0017, 0.5425], ["N", 0.168, 0.1698, 0.5415], ["N", 0.3301, 0.4985, 0.5422], ["N", 0.4983, 0.8342, 0.5428], ["N", 0.4984, 0.3321, 0.5422], ["N", 0.6667, 0.6663, 0.5421], ["N", 0.8314, 0.997, 0.541], ["N", 0.6639, 0.1678, 0.5415], ["N", 0.8346, 0.5039, 0.5423], ["N", 0.0035, 0.8355, 0.5424], ["N", 0.9982, 0.3353, 0.5416], ["Ga", 0.1673, 0.6672, 0.5039], ["Ga", 0.3334, 0.0004, 0.5038], ["Ga", 0.1676, 0.1675, 0.5033], ["Ga", 0.3329, 0.5, 0.5036], ["Ga", 0.4995, 0.8335, 0.5038], ["Ga", 0.4995, 0.3328, 0.5037], ["Ga", 0.6668, 0.6664, 0.5034], ["Ga", 0.833, 0.999, 0.5027], ["Ga", 0.6655, 0.1667, 0.5031], ["Ga", 0.8335, 0.5004, 0.5036], ["Ga", 0.0008, 0.8333, 0.5035], ["Ga", 0.0005, 0.3343, 0.5031], ["N", 0.0, 0.5, 0.4907], ["N", 0.1667, 0.8333, 0.4907], ["N", 0.0, 0.0, 0.4907], ["N", 0.1667, 0.3333, 0.4907], ["N", 0.3333, 0.6667, 0.4907], ["N", 0.3333, 0.1667, 0.4907], ["N", 0.5, 0.5, 0.4907], ["N", 0.6667, 0.8333, 0.4907], ["N", 0.5, 0.0, 0.4907], ["N", 0.6667, 0.3333, 0.4907], ["N", 0.8333, 0.6667, 0.4907], ["N", 0.8333, 0.1667, 0.4907], ["Ga", 0.0, 0.5, 0.452], ["Ga", 0.1667, 0.8333, 0.452], ["Ga", 0.0, 0.0, 0.452], ["Ga", 0.1667, 0.3333, 0.452], ["Ga", 0.3333, 0.6667, 0.452], ["Ga", 0.3333, 0.1667, 0.452], ["Ga", 0.5, 0.5, 0.452], ["Ga", 0.6667, 0.8333, 0.452], ["Ga", 0.5, 0.0, 0.452], ["Ga", 0.6667, 0.3333, 0.452], ["Ga", 0.8333, 0.6667, 0.452], ["Ga", 0.8333, 0.1667, 0.452], ["N", 0.1667, 0.6667, 0.4394], ["N", 0.3333, 1.0, 0.4394], ["N", 0.1667, 0.1667, 0.4394], ["N", 0.3333, 0.5, 0.4394], ["N", 0.5, 0.8333, 0.4394], ["N", 0.5, 0.3333, 0.4394], ["N", 0.6667, 0.6667, 0.4394], ["N", 0.8333, 1.0, 0.4394], ["N", 0.6667, 0.1667, 0.4394], ["N", 0.8333, 0.5, 0.4394], ["N", 0.0, 0.8333, 0.4394], ["N", 1.0, 0.3333, 0.4394], ["Ga", 0.1667, 0.6667, 0.4007], ["Ga", 0.3333, 1.0, 0.4007], ["Ga", 0.1667, 0.1667, 0.4007], ["Ga", 0.3333, 0.5, 0.4007], ["Ga", 0.5, 0.8333, 0.4007], ["Ga", 0.5, 0.3333, 0.4007], ["Ga", 0.6667, 0.6667, 0.4007], ["Ga", 0.8333, 1.0, 0.4007], ["Ga", 0.6667, 0.1667, 0.4007], ["Ga", 0.8333, 0.5, 0.4007], ["Ga", 0.0, 0.8333, 0.4007], ["Ga", 1.0, 0.3333, 0.4007], ["N", 0.0, 0.5, 0.388], ["N", 0.1667, 0.8333, 0.388], ["N", 0.0, 0.0, 0.388], ["N", 0.1667, 0.3333, 0.388], ["N", 0.3333, 0.6667, 0.388], ["N", 0.3333, 0.1667, 0.388], ["N", 0.5, 0.5, 0.388], ["N", 0.6667, 0.8333, 0.388], ["N", 0.5, 0.0, 0.388], ["N", 0.6667, 0.3333, 0.388], ["N", 0.8333, 0.6667, 0.388], ["N", 0.8333, 0.1667, 0.388], ["Ga", 0.0, 0.5, 0.3493], ["Ga", 0.1667, 0.8333, 0.3493], ["Ga", 0.0, 0.0, 0.3493], ["Ga", 0.1667, 0.3333, 0.3493], ["Ga", 0.3333, 0.6667, 0.3493], ["Ga", 0.3333, 0.1667, 0.3493], ["Ga", 0.5, 0.5, 0.3493], ["Ga", 0.6667, 0.8333, 0.3493], ["Ga", 0.5, 0.0, 0.3493], ["Ga", 0.6667, 0.3333, 0.3493], ["Ga", 0.8333, 0.6667, 0.3493], ["Ga", 0.8333, 0.1667, 0.3493], ["N", 0.1667, 0.6667, 0.3367], ["N", 0.3333, 1.0, 0.3367], ["N", 0.1667, 0.1667, 0.3367], ["N", 0.3333, 0.5, 0.3367], ["N", 0.5, 0.8333, 0.3367], ["N", 0.5, 0.3333, 0.3367], ["N", 0.6667, 0.6667, 0.3367], ["N", 0.8333, 1.0, 0.3367], ["N", 0.6667, 0.1667, 0.3367], ["N", 0.8333, 0.5, 0.3367], ["N", 0.0, 0.8333, 0.3367], ["N", 1.0, 0.3333, 0.3367], ["H", 0.3333, 1.0, 0.3165], ["H", 0.1667, 0.1667, 0.3165], ["H", 0.3333, 0.5, 0.3165], ["H", 0.5, 0.8333, 0.3165], ["H", 0.6667, 0.6667, 0.3165], ["H", 0.6667, 0.1667, 0.3165], ["H", 0.8333, 0.5, 0.3165], ["H", 0.0, 0.8333, 0.3165], ["H", 1.0, 0.3333, 0.3165], ["Ga", 0.9986, 0.5014, 0.0003], ["Ga", 0.1648, 0.8306, 0.9998], ["Ga", 0.003, 0.0006, 0.0025], ["Ga", 0.1635, 0.3336, 0.0003], ["Ga", 0.3348, 0.6677, 0.9995], ["Ga", 0.3318, 0.1663, 0.0008], ["Ga", 0.4951, 0.4941, 0.9984], ["Ga", 0.6643, 0.8342, 0.0004], ["Ga", 0.4977, 0.0008, 0.9997], ["Ga", 0.6679, 0.3362, 0.9999], ["Ga", 0.8294, 0.6681, 0.9992], ["Ga", 0.8292, 0.1656, 0.0009], ["N", 0.1673, 0.6658, 0.0124], ["N", 0.3302, 0.9984, 0.0126], ["N", 0.1679, 0.1704, 0.0134], ["N", 0.3313, 0.499, 0.0122], ["N", 0.4986, 0.8349, 0.0126], ["N", 0.4995, 0.3326, 0.0126], ["N", 0.6608, 0.6641, 0.0118], ["N", 0.8328, 0.9998, 0.0128], ["N", 0.6642, 0.1671, 0.0129], ["N", 0.8332, 0.5037, 0.0125], ["N", 0.9984, 0.8307, 0.0131], ["N", 0.9969, 0.3331, 0.0126], ["Ga", 0.1672, 0.6667, 0.0511], ["Ga", 0.333, 0.9996, 0.0512], ["Ga", 0.1674, 0.1678, 0.0518], ["Ga", 0.3336, 0.5001, 0.0509], ["Ga", 0.4997, 0.8336, 0.0512], ["Ga", 0.5003, 0.3338, 0.0511], ["Ga", 0.6658, 0.6659, 0.0508], ["Ga", 0.8329, 0.9999, 0.0515], ["Ga", 0.6661, 0.1667, 0.0513], ["Ga", 0.8334, 0.5007, 0.0511], ["Ga", 0.9998, 0.8322, 0.0515], ["Ga", 0.9998, 0.3335, 0.0513], ["N", 0.0, 0.5, 0.064], ["N", 0.1667, 0.8333, 0.064], ["N", 0.0, 0.0, 0.064], ["N", 0.1667, 0.3333, 0.064], ["N", 0.3333, 0.6667, 0.064], ["N", 0.3333, 0.1667, 0.064], ["N", 0.5, 0.5, 0.064], ["N", 0.6667, 0.8333, 0.064], ["N", 0.5, 0.0, 0.064], ["N", 0.6667, 0.3333, 0.064], ["N", 0.8333, 0.6667, 0.064], ["N", 0.8333, 0.1667, 0.064], ["Ga", 0.0, 0.5, 0.1027], ["Ga", 0.1667, 0.8333, 0.1027], ["Ga", 0.0, 0.0, 0.1027], ["Ga", 0.1667, 0.3333, 0.1027], ["Ga", 0.3333, 0.6667, 0.1027], ["Ga", 0.3333, 0.1667, 0.1027], ["Ga", 0.5, 0.5, 0.1027], ["Ga", 0.6667, 0.8333, 0.1027], ["Ga", 0.5, 0.0, 0.1027], ["Ga", 0.6667, 0.3333, 0.1027], ["Ga", 0.8333, 0.6667, 0.1027], ["Ga", 0.8333, 0.1667, 0.1027], ["N", 0.1667, 0.6667, 0.1153], ["N", 0.3333, 1.0, 0.1153], ["N", 0.1667, 0.1667, 0.1153], ["N", 0.3333, 0.5, 0.1153], ["N", 0.5, 0.8333, 0.1153], ["N", 0.5, 0.3333, 0.1153], ["N", 0.6667, 0.6667, 0.1153], ["N", 0.8333, 1.0, 0.1153], ["N", 0.6667, 0.1667, 0.1153], ["N", 0.8333, 0.5, 0.1153], ["N", 0.0, 0.8333, 0.1153], ["N", 1.0, 0.3333, 0.1153], ["Ga", 0.1667, 0.6667, 0.154], ["Ga", 0.3333, 1.0, 0.154], ["Ga", 0.1667, 0.1667, 0.154], ["Ga", 0.3333, 0.5, 0.154], ["Ga", 0.5, 0.8333, 0.154], ["Ga", 0.5, 0.3333, 0.154], ["Ga", 0.6667, 0.6667, 0.154], ["Ga", 0.8333, 1.0, 0.154], ["Ga", 0.6667, 0.1667, 0.154], ["Ga", 0.8333, 0.5, 0.154], ["Ga", 0.0, 0.8333, 0.154], ["Ga", 1.0, 0.3333, 0.154], ["N", 0.0, 0.5, 0.1667], ["N", 0.1667, 0.8333, 0.1667], ["N", 0.0, 0.0, 0.1667], ["N", 0.1667, 0.3333, 0.1667], ["N", 0.3333, 0.6667, 0.1667], ["N", 0.3333, 0.1667, 0.1667], ["N", 0.5, 0.5, 0.1667], ["N", 0.6667, 0.8333, 0.1667], ["N", 0.5, 0.0, 0.1667], ["N", 0.6667, 0.3333, 0.1667], ["N", 0.8333, 0.6667, 0.1667], ["N", 0.8333, 0.1667, 0.1667], ["Ga", 0.0, 0.5, 0.2054], ["Ga", 0.1667, 0.8333, 0.2054], ["Ga", 0.0, 0.0, 0.2054], ["Ga", 0.1667, 0.3333, 0.2054], ["Ga", 0.3333, 0.6667, 0.2054], ["Ga", 0.3333, 0.1667, 0.2054], ["Ga", 0.5, 0.5, 0.2054], ["Ga", 0.6667, 0.8333, 0.2054], ["Ga", 0.5, 0.0, 0.2054], ["Ga", 0.6667, 0.3333, 0.2054], ["Ga", 0.8333, 0.6667, 0.2054], ["Ga", 0.8333, 0.1667, 0.2054], ["N", 0.1667, 0.6667, 0.218], ["N", 0.3333, 1.0, 0.218], ["N", 0.1667, 0.1667, 0.218], ["N", 0.3333, 0.5, 0.218], ["N", 0.5, 0.8333, 0.218], ["N", 0.5, 0.3333, 0.218], ["N", 0.6667, 0.6667, 0.218], ["N", 0.8333, 1.0, 0.218], ["N", 0.6667, 0.1667, 0.218], ["N", 0.8333, 0.5, 0.218], ["N", 0.0, 0.8333, 0.218], ["N", 1.0, 0.3333, 0.218], ["H", 0.3333, 1.0, 0.2382], ["H", 0.1667, 0.1667, 0.2382], ["H", 0.3333, 0.5, 0.2382], ["H", 0.5, 0.8333, 0.2382], ["H", 0.6667, 0.6667, 0.2382], ["H", 0.6667, 0.1667, 0.2382], ["H", 0.8333, 0.5, 0.2382], ["H", 0.0, 0.8333, 0.2382], ["H", 1.0, 0.3333, 0.2382], ["O", 0.8284, 0.6836, 0.9625], ["O", 0.2014, 0.2744, 0.7201], ["Zn", 0.9989, 0.5122, 0.8995], ["O", 0.6639, 0.8411, 0.9633], ["Zn", 0.6598, 0.092, 0.773], ["O", 0.7269, 0.3792, 0.7288], ["O", 0.0082, 0.5115, 0.6877], ["O", 0.8106, 0.8145, 0.7443], ["O", 0.5391, 0.9015, 0.6444], ["O", 0.0867, 0.9758, 0.6376], ["O", 0.9993, 0.5043, 0.9632], ["O", 0.436, 0.1601, 0.7111], ["Zn", 0.0661, 0.0706, 0.9047], ["O", 0.6879, 0.5477, 0.7823], ["O", 0.2856, 0.7937, 0.6967], ["O", 0.7461, 0.3648, 0.8227], ["O", 0.3363, 0.4947, 0.8416], ["O", 0.4944, 0.5053, 0.5903], ["Zn", 0.8692, 0.3913, 0.6626], ["O", 0.9645, 0.9825, 0.8718], ["Zn", 0.9922, 0.2454, 0.8015], ["Zn", 0.3668, 0.8745, 0.661], ["O", 0.5269, 0.2376, 0.9137], ["Zn", 0.6355, 0.8012, 0.6563], ["O", 0.534, 0.1771, 0.7739], ["O", 0.0226, 0.9492, 0.6935], ["Zn", 0.4711, 0.9544, 0.8643], ["Sr", 0.5068, 0.7999, 0.7172], ["O", 0.686, 0.7356, 0.8279], ["Zn", 0.2679, 0.3229, 0.8225], ["Zn", 0.9072, 0.4254, 0.8434], ["Zn", 0.2073, 0.7227, 0.7317], ["O", 0.3787, 0.0512, 0.6503], ["O", 0.0131, 0.6522, 0.7444], ["Zn", 0.8313, 0.5054, 0.6073], ["O", 0.2668, 0.8821, 0.7596], ["O", 0.5051, 0.8046, 0.8575], ["Sr", 0.3591, 0.1655, 0.8805], ["O", 0.3288, 0.163, 0.9637], ["Sr", 0.6694, 0.4961, 0.9209], ["Zn", 0.1679, 0.5062, 0.9477], ["Zn", 0.1734, 0.6668, 0.6086], ["Zn", 0.4972, 0.8365, 0.6077], ["Sr", 0.3408, 0.4968, 0.8914], ["Zn", 0.6119, 0.8538, 0.8244], ["O", 0.8246, 0.1645, 0.9637], ["O", 0.5052, 0.0111, 0.5929], ["Zn", 0.1647, 0.2444, 0.7553], ["O", 0.0193, 0.0084, 0.9662], ["O", 0.6825, 0.3427, 0.5909], ["O", 0.8255, 0.1534, 0.5877], ["Zn", 0.8142, 0.8108, 0.7058], ["Sr", 0.0613, 0.9124, 0.7399], ["O", 0.0781, 0.153, 0.822], ["Zn", 0.4229, 0.4757, 0.6596], ["Zn", 0.0704, 0.0111, 0.8008], ["O", 0.3999, 0.253, 0.8231], ["Zn", 0.3115, 0.3141, 0.9455], ["Zn", 0.3474, 0.0265, 0.612], ["Zn", 0.9604, 0.1204, 0.8531], ["O", 0.9015, 0.2396, 0.8397], ["O", 0.0004, 0.0104, 0.5896], ["O", 0.8497, 0.542, 0.6439], ["Zn", 0.8929, 0.5393, 0.7144], ["Zn", 0.7033, 0.1672, 0.8291], ["O", 0.1445, 0.3243, 0.5915], ["O", 0.5854, 0.9871, 0.9093], ["O", 0.2304, 0.2617, 0.9099], ["O", 0.9989, 0.8173, 0.7997], ["O", 0.2711, 0.3302, 0.6389], ["Sr", 0.8243, 0.4271, 0.7748], ["O", 0.8436, 0.3308, 0.91], ["Zn", 0.6578, 0.6541, 0.6061], ["Zn", 0.0993, 0.7365, 0.78], ["Zn", 0.725, 0.0825, 0.6559], ["Zn", 0.675, 0.1928, 0.7174], ["Zn", 0.7029, 0.5448, 0.6643], ["Sr", 0.0481, 0.8036, 0.8744], ["Sr", 0.3326, 0.8325, 0.9296], ["Sr", 0.7003, 0.8646, 0.89], ["Zn", 0.3246, 0.4578, 0.6078], ["O", 0.524, 0.3764, 0.675], ["O", 0.5543, 0.4474, 0.8685], ["Sr", 0.2511, 0.6643, 0.8392], ["O", 0.1758, 0.8374, 0.5933], ["Zn", 0.8422, 0.855, 0.9495], ["O", 0.3432, 0.6655, 0.9627], ["O", 0.3383, 0.6614, 0.5933], ["Zn", 0.2058, 0.5932, 0.6782], ["Zn", 0.5055, 0.1789, 0.9492], ["O", 0.2119, 0.6999, 0.6451], ["Sr", 0.3685, 0.0249, 0.8059], ["O", 0.593, 0.0253, 0.7373], ["O", 0.5828, 0.1561, 0.8604], ["O", 0.5044, 0.491, 0.7347], ["O", 0.8172, 0.6429, 0.6949], ["O", 0.8167, 0.9857, 0.6415], ["O", 0.196, 0.3634, 0.7861], ["O", 0.4762, 0.4767, 0.9616], ["Sr", 0.045, 0.7499, 0.6682], ["Zn", 0.0155, 0.8569, 0.6062], ["O", 0.9306, 0.6406, 0.9112], ["Zn", 0.6806, 0.1822, 0.6055], ["O", 0.8416, 0.6833, 0.5924], ["O", 0.1913, 0.1024, 0.7717], ["Zn", 0.8327, 0.9975, 0.604], ["Zn", 0.799, 0.7086, 0.8021], ["Zn", 0.4232, 0.0523, 0.743], ["O", 0.0362, 0.5729, 0.8621], ["Zn", 0.3242, 0.4723, 0.7197], ["Zn", 0.2099, 0.5356, 0.7742], ["Zn", 0.6611, 0.1884, 0.8981], ["O", 0.6757, 0.3412, 0.9636], ["O", 0.1922, 0.5774, 0.9124], ["O", 0.4986, 0.0082, 0.9631], ["Zn", 0.5084, 0.6595, 0.9483], ["O", 0.1784, 0.9718, 0.9104], ["Zn", 0.986, 0.1557, 0.9492], ["O", 0.2941, 0.6081, 0.7417], ["Zn", 0.661, 0.0047, 0.9453], ["O", 0.8532, 0.2257, 0.779], ["O", 0.5905, 0.9944, 0.8089], ["O", 0.0045, 0.5053, 0.5923], ["Zn", 0.9471, 0.973, 0.6621], ["O", 0.3138, 0.1533, 0.592], ["O", 0.5614, 0.6507, 0.913], ["O", 0.8354, 0.2635, 0.6334], ["O", 0.6055, 0.627, 0.6433], ["Zn", 0.6764, 0.6319, 0.7491], ["Zn", 0.5542, 0.3726, 0.7142], ["O", 0.1498, 0.3291, 0.9626], ["O", 0.1187, 0.5955, 0.7979], ["O", 0.7031, 0.2081, 0.6795], ["Sr", 0.4588, 0.3409, 0.7757], ["Zn", 0.5222, 0.1915, 0.6721], ["Zn", 0.9869, 0.6697, 0.9471], ["Zn", 0.173, 0.1628, 0.6137], ["Zn", 0.9801, 0.3218, 0.6062], ["Sr", 0.2482, 0.1682, 0.6811], ["O", 0.6612, 0.8286, 0.5915], ["O", 0.3618, 0.565, 0.6851], ["O", 0.8845, 0.0042, 0.9235], ["O", 0.1594, 0.823, 0.963], ["Zn", 0.1702, 0.9927, 0.9479], ["O", 0.2858, 0.9061, 0.8533], ["Zn", 0.5374, 0.5692, 0.8438], ["Zn", 0.8333, 0.3355, 0.9475], ["Zn", 0.585, 0.3426, 0.8415], ["O", 0.7013, 0.8734, 0.6901]]}, "structure_after_r2scan": {"lattice_angstrom": [[9.567, 5.524, 0.0], [-9.567, 5.524, 0.0], [0.0, 0.0, 50.581]], "sites_fractional": [["Ga", 0.0016, 0.5017, 0.5549], ["Ga", 0.1707, 0.8349, 0.556], ["Ga", 0.0036, 0.0034, 0.5539], ["Ga", 0.165, 0.3339, 0.5553], ["Ga", 0.3361, 0.6682, 0.5554], ["Ga", 0.3315, 0.1671, 0.5564], ["Ga", 0.4979, 0.4979, 0.5539], ["Ga", 0.6661, 0.832, 0.5543], ["Ga", 0.5022, 0.0037, 0.5553], ["Ga", 0.6669, 0.3355, 0.5548], ["Ga", 0.8345, 0.6687, 0.5546], ["Ga", 0.8333, 0.1648, 0.5517], ["N", 0.1684, 0.6683, 0.5426], ["N", 0.3346, 0.002, 0.543], ["N", 0.1687, 0.1697, 0.542], ["N", 0.3318, 0.5006, 0.5421], ["N", 0.502, 0.8368, 0.5423], ["N", 0.4983, 0.3307, 0.5422], ["N", 0.6669, 0.666, 0.542], ["N", 0.8338, 0.9966, 0.5412], ["N", 0.6664, 0.1681, 0.5416], ["N", 0.8353, 0.5027, 0.5423], ["N", 0.0034, 0.8345, 0.5426], ["N", 0.0004, 0.3355, 0.5417], ["Ga", 0.1671, 0.6672, 0.5039], ["Ga", 0.3335, 0.0005, 0.504], ["Ga", 0.1676, 0.1676, 0.5036], ["Ga", 0.3328, 0.5001, 0.5036], ["Ga", 0.5001, 0.834, 0.5037], ["Ga", 0.4994, 0.3324, 0.5037], ["Ga", 0.6668, 0.6665, 0.5034], ["Ga", 0.8333, 0.9989, 0.503], ["Ga", 0.6658, 0.1668, 0.5032], ["Ga", 0.8337, 0.5003, 0.5036], ["Ga", 0.0008, 0.8333, 0.5037], ["Ga", 0.001, 0.3344, 0.5033], ["N", 0.0, 0.5, 0.4907], ["N", 0.1667, 0.8333, 0.4907], ["N", 0.0, 0.0, 0.4907], ["N", 0.1667, 0.3333, 0.4907], ["N", 0.3333, 0.6667, 0.4907], ["N", 0.3333, 0.1667, 0.4907], ["N", 0.5, 0.5, 0.4907], ["N", 0.6667, 0.8333, 0.4907], ["N", 0.5, 0.0, 0.4907], ["N", 0.6667, 0.3333, 0.4907], ["N", 0.8333, 0.6667, 0.4907], ["N", 0.8333, 0.1667, 0.4907], ["Ga", 0.0, 0.5, 0.452], ["Ga", 0.1667, 0.8333, 0.452], ["Ga", 0.0, 0.0, 0.452], ["Ga", 0.1667, 0.3333, 0.452], ["Ga", 0.3333, 0.6667, 0.452], ["Ga", 0.3333, 0.1667, 0.452], ["Ga", 0.5, 0.5, 0.452], ["Ga", 0.6667, 0.8333, 0.452], ["Ga", 0.5, 0.0, 0.452], ["Ga", 0.6667, 0.3333, 0.452], ["Ga", 0.8333, 0.6667, 0.452], ["Ga", 0.8333, 0.1667, 0.452], ["N", 0.1667, 0.6667, 0.4394], ["N", 0.3333, 1.0, 0.4394], ["N", 0.1667, 0.1667, 0.4394], ["N", 0.3333, 0.5, 0.4394], ["N", 0.5, 0.8333, 0.4394], ["N", 0.5, 0.3333, 0.4394], ["N", 0.6667, 0.6667, 0.4394], ["N", 0.8333, 1.0, 0.4394], ["N", 0.6667, 0.1667, 0.4394], ["N", 0.8333, 0.5, 0.4394], ["N", 0.0, 0.8333, 0.4394], ["N", 1.0, 0.3333, 0.4394], ["Ga", 0.1667, 0.6667, 0.4007], ["Ga", 0.3333, 1.0, 0.4007], ["Ga", 0.1667, 0.1667, 0.4007], ["Ga", 0.3333, 0.5, 0.4007], ["Ga", 0.5, 0.8333, 0.4007], ["Ga", 0.5, 0.3333, 0.4007], ["Ga", 0.6667, 0.6667, 0.4007], ["Ga", 0.8333, 1.0, 0.4007], ["Ga", 0.6667, 0.1667, 0.4007], ["Ga", 0.8333, 0.5, 0.4007], ["Ga", 0.0, 0.8333, 0.4007], ["Ga", 1.0, 0.3333, 0.4007], ["N", 0.0, 0.5, 0.388], ["N", 0.1667, 0.8333, 0.388], ["N", 0.0, 0.0, 0.388], ["N", 0.1667, 0.3333, 0.388], ["N", 0.3333, 0.6667, 0.388], ["N", 0.3333, 0.1667, 0.388], ["N", 0.5, 0.5, 0.388], ["N", 0.6667, 0.8333, 0.388], ["N", 0.5, 0.0, 0.388], ["N", 0.6667, 0.3333, 0.388], ["N", 0.8333, 0.6667, 0.388], ["N", 0.8333, 0.1667, 0.388], ["Ga", 0.0, 0.5, 0.3493], ["Ga", 0.1667, 0.8333, 0.3493], ["Ga", 0.0, 0.0, 0.3493], ["Ga", 0.1667, 0.3333, 0.3493], ["Ga", 0.3333, 0.6667, 0.3493], ["Ga", 0.3333, 0.1667, 0.3493], ["Ga", 0.5, 0.5, 0.3493], ["Ga", 0.6667, 0.8333, 0.3493], ["Ga", 0.5, 0.0, 0.3493], ["Ga", 0.6667, 0.3333, 0.3493], ["Ga", 0.8333, 0.6667, 0.3493], ["Ga", 0.8333, 0.1667, 0.3493], ["N", 0.1667, 0.6667, 0.3367], ["N", 0.3333, 1.0, 0.3367], ["N", 0.1667, 0.1667, 0.3367], ["N", 0.3333, 0.5, 0.3367], ["N", 0.5, 0.8333, 0.3367], ["N", 0.5, 0.3333, 0.3367], ["N", 0.6667, 0.6667, 0.3367], ["N", 0.8333, 1.0, 0.3367], ["N", 0.6667, 0.1667, 0.3367], ["N", 0.8333, 0.5, 0.3367], ["N", 0.0, 0.8333, 0.3367], ["N", 1.0, 0.3333, 0.3367], ["H", 0.3333, 1.0, 0.3165], ["H", 0.1667, 0.1667, 0.3165], ["H", 0.3333, 0.5, 0.3165], ["H", 0.5, 0.8333, 0.3165], ["H", 0.6667, 0.6667, 0.3165], ["H", 0.6667, 0.1667, 0.3165], ["H", 0.8333, 0.5, 0.3165], ["H", 0.0, 0.8333, 0.3165], ["H", 1.0, 0.3333, 0.3165], ["Ga", 0.9997, 0.5006, 0.0003], ["Ga", 0.1652, 0.8296, 0.9998], ["Ga", 0.0041, 0.0001, 0.0025], ["Ga", 0.1642, 0.3327, 0.0001], ["Ga", 0.3358, 0.6673, 0.9994], ["Ga", 0.333, 0.1657, 0.0007], ["Ga", 0.4954, 0.4932, 0.9984], ["Ga", 0.6651, 0.8336, 0.0002], ["Ga", 0.4983, 0.9999, 0.9994], ["Ga", 0.669, 0.3358, 0.9997], ["Ga", 0.8302, 0.6675, 0.9991], ["Ga", 0.8296, 0.1645, 0.0007], ["N", 0.1683, 0.6652, 0.0125], ["N", 0.331, 0.9977, 0.0125], ["N", 0.1691, 0.1701, 0.0134], ["N", 0.3318, 0.4983, 0.0122], ["N", 0.4998, 0.8347, 0.0126], ["N", 0.5007, 0.332, 0.0125], ["N", 0.6615, 0.6635, 0.0117], ["N", 0.8337, 0.9992, 0.0128], ["N", 0.6649, 0.1664, 0.0128], ["N", 0.8343, 0.5033, 0.0124], ["N", 0.9991, 0.8301, 0.0131], ["N", 0.9974, 0.3321, 0.0125], ["Ga", 0.1672, 0.6666, 0.0511], ["Ga", 0.3331, 0.9995, 0.0511], ["Ga", 0.1676, 0.1679, 0.0517], ["Ga", 0.3335, 0.4999, 0.0509], ["Ga", 0.4998, 0.8336, 0.0511], ["Ga", 0.5004, 0.3337, 0.0511], ["Ga", 0.6658, 0.6658, 0.0507], ["Ga", 0.833, 0.9998, 0.0515], ["Ga", 0.6661, 0.1667, 0.0512], ["Ga", 0.8334, 0.5007, 0.051], ["Ga", 0.9998, 0.832, 0.0514], ["Ga", 0.9999, 0.3333, 0.0513], ["N", 0.0, 0.5, 0.064], ["N", 0.1667, 0.8333, 0.064], ["N", 0.0, 0.0, 0.064], ["N", 0.1667, 0.3333, 0.064], ["N", 0.3333, 0.6667, 0.064], ["N", 0.3333, 0.1667, 0.064], ["N", 0.5, 0.5, 0.064], ["N", 0.6667, 0.8333, 0.064], ["N", 0.5, 0.0, 0.064], ["N", 0.6667, 0.3333, 0.064], ["N", 0.8333, 0.6667, 0.064], ["N", 0.8333, 0.1667, 0.064], ["Ga", 0.0, 0.5, 0.1027], ["Ga", 0.1667, 0.8333, 0.1027], ["Ga", 0.0, 0.0, 0.1027], ["Ga", 0.1667, 0.3333, 0.1027], ["Ga", 0.3333, 0.6667, 0.1027], ["Ga", 0.3333, 0.1667, 0.1027], ["Ga", 0.5, 0.5, 0.1027], ["Ga", 0.6667, 0.8333, 0.1027], ["Ga", 0.5, 0.0, 0.1027], ["Ga", 0.6667, 0.3333, 0.1027], ["Ga", 0.8333, 0.6667, 0.1027], ["Ga", 0.8333, 0.1667, 0.1027], ["N", 0.1667, 0.6667, 0.1153], ["N", 0.3333, 1.0, 0.1153], ["N", 0.1667, 0.1667, 0.1153], ["N", 0.3333, 0.5, 0.1153], ["N", 0.5, 0.8333, 0.1153], ["N", 0.5, 0.3333, 0.1153], ["N", 0.6667, 0.6667, 0.1153], ["N", 0.8333, 1.0, 0.1153], ["N", 0.6667, 0.1667, 0.1153], ["N", 0.8333, 0.5, 0.1153], ["N", 0.0, 0.8333, 0.1153], ["N", 1.0, 0.3333, 0.1153], ["Ga", 0.1667, 0.6667, 0.154], ["Ga", 0.3333, 1.0, 0.154], ["Ga", 0.1667, 0.1667, 0.154], ["Ga", 0.3333, 0.5, 0.154], ["Ga", 0.5, 0.8333, 0.154], ["Ga", 0.5, 0.3333, 0.154], ["Ga", 0.6667, 0.6667, 0.154], ["Ga", 0.8333, 1.0, 0.154], ["Ga", 0.6667, 0.1667, 0.154], ["Ga", 0.8333, 0.5, 0.154], ["Ga", 0.0, 0.8333, 0.154], ["Ga", 1.0, 0.3333, 0.154], ["N", 0.0, 0.5, 0.1667], ["N", 0.1667, 0.8333, 0.1667], ["N", 0.0, 0.0, 0.1667], ["N", 0.1667, 0.3333, 0.1667], ["N", 0.3333, 0.6667, 0.1667], ["N", 0.3333, 0.1667, 0.1667], ["N", 0.5, 0.5, 0.1667], ["N", 0.6667, 0.8333, 0.1667], ["N", 0.5, 0.0, 0.1667], ["N", 0.6667, 0.3333, 0.1667], ["N", 0.8333, 0.6667, 0.1667], ["N", 0.8333, 0.1667, 0.1667], ["Ga", 0.0, 0.5, 0.2054], ["Ga", 0.1667, 0.8333, 0.2054], ["Ga", 0.0, 0.0, 0.2054], ["Ga", 0.1667, 0.3333, 0.2054], ["Ga", 0.3333, 0.6667, 0.2054], ["Ga", 0.3333, 0.1667, 0.2054], ["Ga", 0.5, 0.5, 0.2054], ["Ga", 0.6667, 0.8333, 0.2054], ["Ga", 0.5, 0.0, 0.2054], ["Ga", 0.6667, 0.3333, 0.2054], ["Ga", 0.8333, 0.6667, 0.2054], ["Ga", 0.8333, 0.1667, 0.2054], ["N", 0.1667, 0.6667, 0.218], ["N", 0.3333, 1.0, 0.218], ["N", 0.1667, 0.1667, 0.218], ["N", 0.3333, 0.5, 0.218], ["N", 0.5, 0.8333, 0.218], ["N", 0.5, 0.3333, 0.218], ["N", 0.6667, 0.6667, 0.218], ["N", 0.8333, 1.0, 0.218], ["N", 0.6667, 0.1667, 0.218], ["N", 0.8333, 0.5, 0.218], ["N", 0.0, 0.8333, 0.218], ["N", 1.0, 0.3333, 0.218], ["H", 0.3333, 1.0, 0.2382], ["H", 0.1667, 0.1667, 0.2382], ["H", 0.3333, 0.5, 0.2382], ["H", 0.5, 0.8333, 0.2382], ["H", 0.6667, 0.6667, 0.2382], ["H", 0.6667, 0.1667, 0.2382], ["H", 0.8333, 0.5, 0.2382], ["H", 0.0, 0.8333, 0.2382], ["H", 1.0, 0.3333, 0.2382], ["O", 0.8307, 0.6826, 0.9623], ["O", 0.201, 0.2643, 0.7208], ["Zn", 0.0033, 0.5055, 0.8994], ["O", 0.6655, 0.8392, 0.9631], ["Zn", 0.6753, 0.083, 0.7725], ["O", 0.7335, 0.3668, 0.729], ["O", 0.0146, 0.5021, 0.6877], ["O", 0.8131, 0.7974, 0.7466], ["O", 0.5444, 0.8977, 0.6449], ["O", 0.0622, 0.9365, 0.6397], ["O", 0.0016, 0.5022, 0.9633], ["O", 0.4468, 0.1485, 0.7117], ["Zn", 0.0704, 0.0635, 0.9045], ["O", 0.6935, 0.5324, 0.7827], ["O", 0.2969, 0.7843, 0.6969], ["O", 0.7573, 0.3566, 0.8225], ["O", 0.3457, 0.4876, 0.8423], ["O", 0.4967, 0.4959, 0.5899], ["Zn", 0.8731, 0.3868, 0.6627], ["O", 0.9662, 0.9706, 0.872], ["Zn", 0.0044, 0.2385, 0.802], ["Zn", 0.3679, 0.8674, 0.6608], ["O", 0.5349, 0.235, 0.9134], ["Zn", 0.6357, 0.7923, 0.6555], ["O", 0.5462, 0.1666, 0.7742], ["O", 0.0244, 0.9324, 0.696], ["Zn", 0.4816, 0.9466, 0.8673], ["Sr", 0.5177, 0.7898, 0.7164], ["O", 0.6938, 0.726, 0.8265], ["Zn", 0.2791, 0.3162, 0.8233], ["Zn", 0.921, 0.4211, 0.8424], ["Zn", 0.2189, 0.7156, 0.732], ["O", 0.3764, 0.0422, 0.6498], ["O", 0.024, 0.6428, 0.7446], ["Zn", 0.833, 0.4992, 0.6077], ["O", 0.2761, 0.8717, 0.7605], ["O", 0.516, 0.7987, 0.8572], ["Sr", 0.3666, 0.1592, 0.88], ["O", 0.3315, 0.1612, 0.9637], ["Sr", 0.6716, 0.4931, 0.9204], ["Zn", 0.1705, 0.5045, 0.9478], ["Zn", 0.1781, 0.6644, 0.6087], ["Zn", 0.502, 0.8404, 0.6079], ["Sr", 0.3437, 0.4906, 0.8913], ["Zn", 0.6233, 0.8477, 0.8245], ["O", 0.8247, 0.1604, 0.9635], ["O", 0.5113, 0.0171, 0.5929], ["Zn", 0.1683, 0.2338, 0.7562], ["O", 0.0212, 0.0071, 0.9663], ["O", 0.6823, 0.3392, 0.5909], ["O", 0.833, 0.1521, 0.5878], ["Zn", 0.819, 0.7901, 0.7084], ["Sr", 0.0658, 0.8991, 0.7425], ["O", 0.0896, 0.1445, 0.8229], ["Zn", 0.4171, 0.455, 0.6597], ["Zn", 0.084, 0.0039, 0.8017], ["O", 0.4099, 0.2439, 0.824], ["Zn", 0.3123, 0.3109, 0.9455], ["Zn", 0.3503, 0.023, 0.6113], ["Zn", 0.9664, 0.1101, 0.853], ["O", 0.9128, 0.2334, 0.8395], ["O", 0.0019, 0.9999, 0.5906], ["O", 0.8494, 0.5351, 0.6443], ["Zn", 0.901, 0.5258, 0.7151], ["Zn", 0.713, 0.16, 0.8294], ["O", 0.1557, 0.3274, 0.5919], ["O", 0.5843, 0.9798, 0.9084], ["O", 0.2351, 0.2551, 0.9099], ["O", 0.0087, 0.8098, 0.7984], ["O", 0.2661, 0.2835, 0.6417], ["Sr", 0.8309, 0.4135, 0.7745], ["O", 0.8535, 0.3211, 0.9103], ["Zn", 0.6524, 0.6486, 0.6064], ["Zn", 0.1098, 0.7234, 0.7805], ["Zn", 0.731, 0.0816, 0.6546], ["Zn", 0.6753, 0.18, 0.7168], ["Zn", 0.7022, 0.5361, 0.6648], ["Sr", 0.0537, 0.7956, 0.8744], ["Sr", 0.3309, 0.8294, 0.9293], ["Sr", 0.7057, 0.8583, 0.89], ["Zn", 0.3374, 0.3616, 0.6071], ["O", 0.525, 0.3644, 0.6753], ["O", 0.5687, 0.4438, 0.8686], ["Sr", 0.2628, 0.6595, 0.8395], ["O", 0.1768, 0.8403, 0.5934], ["Zn", 0.8447, 0.8542, 0.9496], ["O", 0.345, 0.6645, 0.9628], ["O", 0.3444, 0.6875, 0.5914], ["Zn", 0.2122, 0.587, 0.6781], ["Zn", 0.5081, 0.1772, 0.9489], ["O", 0.2132, 0.6935, 0.6454], ["Sr", 0.3851, 0.018, 0.8071], ["O", 0.6027, 0.0128, 0.7371], ["O", 0.5931, 0.1494, 0.8604], ["O", 0.506, 0.4743, 0.7347], ["O", 0.8165, 0.6231, 0.696], ["O", 0.8231, 0.9843, 0.642], ["O", 0.2093, 0.3561, 0.7869], ["O", 0.4755, 0.4741, 0.9618], ["Sr", 0.0439, 0.7381, 0.6688], ["Zn", 0.0035, 0.834, 0.6067], ["O", 0.9327, 0.6323, 0.9112], ["Zn", 0.6904, 0.1841, 0.6052], ["O", 0.8343, 0.6722, 0.5922], ["O", 0.2027, 0.096, 0.7723], ["Zn", 0.8356, 0.9944, 0.6045], ["Zn", 0.808, 0.701, 0.8005], ["Zn", 0.4332, 0.04, 0.7439], ["O", 0.0456, 0.5675, 0.8622], ["Zn", 0.3278, 0.4613, 0.7198], ["Zn", 0.22, 0.5259, 0.7744], ["Zn", 0.6698, 0.1876, 0.8977], ["O", 0.6783, 0.3398, 0.9634], ["O", 0.1974, 0.5742, 0.9124], ["O", 0.4995, 0.0056, 0.9628], ["Zn", 0.5094, 0.657, 0.9481], ["O", 0.1834, 0.9654, 0.9106], ["Zn", 0.9867, 0.1532, 0.9488], ["O", 0.3068, 0.6018, 0.7421], ["Zn", 0.6599, 0.0011, 0.9449], ["O", 0.8697, 0.2163, 0.7779], ["O", 0.6061, 0.9897, 0.8086], ["O", 0.0068, 0.5039, 0.5923], ["Zn", 0.9306, 0.9517, 0.6662], ["O", 0.3158, 0.1623, 0.5933], ["O", 0.5637, 0.6447, 0.9131], ["O", 0.845, 0.2641, 0.6329], ["O", 0.6007, 0.6132, 0.6436], ["Zn", 0.6764, 0.6125, 0.7497], ["Zn", 0.5632, 0.3625, 0.7141], ["O", 0.1504, 0.3262, 0.9624], ["O", 0.1257, 0.5814, 0.7986], ["O", 0.7044, 0.2006, 0.6787], ["Sr", 0.464, 0.3265, 0.7761], ["Zn", 0.523, 0.1824, 0.6712], ["Zn", 0.9881, 0.667, 0.947], ["Zn", 0.1508, 0.1138, 0.6187], ["Zn", 0.9925, 0.322, 0.6064], ["Sr", 0.2474, 0.1486, 0.6843], ["O", 0.6638, 0.8261, 0.5917], ["O", 0.3625, 0.5502, 0.6847], ["O", 0.8887, 0.0013, 0.9232], ["O", 0.1597, 0.8206, 0.9631], ["Zn", 0.1721, 0.9908, 0.9479], ["O", 0.2971, 0.9002, 0.8551], ["Zn", 0.548, 0.5631, 0.8438], ["Zn", 0.8363, 0.3334, 0.9476], ["Zn", 0.5983, 0.3381, 0.8415], ["O", 0.7176, 0.8564, 0.6891]]}, "definitions": "The barrier for holes is the channel's valence edge less the insulator's, and that for electrons is the insulator's conduction edge less the channel's. By our own rule, the glass's valence edge passes over one filled level for every 20 anions, which in oxides usually puts it 0.2 to 0.7 eV under the highest, and with nitrogen can put it further. Its conduction edge passes over up to as many empty levels that are spread over fewer than ten atoms.", "run_times": ["r²SCAN and HSE06 on the channel's crystal (4 atoms): 11 s on 16 vCPUs (Intel Xeon).", "melt, quench and vibrations of the glass with PET-MAD, 6 runs (130 atoms): 2,488 to 2,893 s each on 4 vCPUs (AMD EPYC).", "r²SCAN relaxation of the glass in the DFT code, 6 runs (130 atoms): 944 to 1,927 s each on 16 vCPUs (Intel Xeon).", "levels of the glass in the DFT code, once with HSE06 and twice with dielectric-dependent PBE0, 6 runs (130 atoms): 876 to 1,721 s each on 16 vCPUs (Intel Xeon).", "melt and quench of the insulator on the channel with PET-MAD, 10 runs (317 atoms): 658 to 2,556 s each on 16 vCPUs (AMD EPYC, Intel Xeon).", "r²SCAN relaxation of the stack in the DFT code, 10 runs (407 atoms): 626 to 1,497 s each on 16 vCPUs (Intel Xeon)."]}